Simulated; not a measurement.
{"formula": "SiI4", "space_group": "Pa-3", "property": "relaxed structure and ground state", "method": {"name": "BLYP", "program": "dft", "in_general": "The crystal is relaxed with density functional theory in a plane-wave PAW code, using BLYP, a GGA functional, with spin. DFT starts from a learned potential's guess (PET-MAD or PET-OMat) where that lies near the starting structure, and from the starting structure too where the guess goes far. A few collinear magnetic orders are tried wherever a moment survives, and the relaxation keeps the starting symmetry unless such an order lowers it. All this is at 0 K, for perfectly ordered crystals, without zero-point energy, spin–orbit coupling, a Hubbard U or long-range dispersion forces.", "caveats": ["Spin–orbit coupling, which is left out, may narrow this gap. In our tests on 207 iodides, pooled over methods from PBE and r²SCAN to hybrids and G₀W₀, it took 0.2 eV off the gap in the median, and up to 0.5."]}, "caution": "Some of these results are doubtful; see the notes after them.", "values": {"volume_Å3_per_atom": 269.8, "density_g_per_cm3": 0.66, "formation_energy_eV_per_atom": -0.423, "band_gap_eV": 2.75, "least_direct_gap_eV": 2.75, "magnetic_order": "none"}, "structure": {"cell": {"a": 22.099}, "sites": [["Si", "8c", 0.1361, 0.1361, 0.1361], ["I", "8c", 0.2011, 0.2011, 0.2011], ["I", "24d", 0.0686, 0.201, 0.0736]], "relaxed_in": "BLYP", "starting_structure": "a measured one from the Crystallography Open Database", "before_relaxation": {"space_group": "Pa-3", "cell": {"a": 11.98}, "sites": [["Si", "8c", 0.1307, 0.1307, 0.1307], ["I", "8c", 0.2471, 0.2471, 0.2471], ["I", "24d", 0.0081, 0.248, 0.02]]}}, "measured": ["The calculation began from the structure of COD 1525681 (Monatshefte für Chemie 131, 813, 2000)."], "notes_on_the_results": {"notes": ["Relaxed SiI₄: space group Pa-3, 40 atoms in the primitive cell, 269.80 Å³ per atom, 0.66 g/cm³", "Neighbours: Si has 4 I at 2.49 Å [SiI₄ tetrahedron]. I1 has 1 Si at 2.49 Å. I2 has 1 Si at 2.49 Å.", "The strongest bonds, judged by their lengths, form separate SiI₄ groups.", "DFT ends in this structure from a learned potential's guess, which lay near the starting structure.", "Formation energy: −0.423 eV per atom, from Si (space group Fd-3m) and solid I₂ (space group Cmce).", "Magnetism: no moments survive from a start with parallel spins.", "Band gap (BLYP): 2.75 eV, direct, at Γ. Spin–orbit coupling, which is left out, may narrow this gap. In our tests on 207 iodides, pooled over methods from PBE and r²SCAN to hybrids and G₀W₀, it took 0.2 eV off the gap in the median, and up to 0.5."], "on_the_method": {"caveats": ["Its layers, chains or molecules are all but unbound in this functional, so its volume probably depends on where the relaxation stopped."]}}, "run_times": {"this_calculation": ["BLYP single point (40 atoms, 2×2×2 k-mesh, spin-polarised): 88 s on 4 vCPUs (AMD EPYC).", "BLYP relaxation, 3 runs (40 atoms): from 22 s (1 k-point, 2 steps) to 9.7 min (2×2×2 k-mesh, 25 steps) on 16 vCPUs, summing to 10 min.", "BLYP single point with band energies, 3 runs (40 atoms, 1 k-point): from 29 s (bands at 4 k-points) to 50 s (bands at 3 k-points) on 16 vCPUs (AMD EPYC), summing to 1.9 min.", "Together these used 3.4 vCPU-hours."]}}